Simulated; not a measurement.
{"formula": "MgSe2O5", "space_group": "Pbcn", "property": "quasiparticle band gap", "method": {"name": "G₀W₀ from r²SCAN, without phonons or spin–orbit coupling, but for the values that name the coupling", "program": "dft", "known_error": "In our tests on 25 oxides such as SnO₂, CaO and LaAlO₃, G₀W₀ from r²SCAN missed 12 measured band gaps by 0.4 eV on average, either way, and lay 0.3 above 13 edges of absorption."}, "notes": ["For the gap with spin–orbit coupling, each band edge is moved as the coupling moves it in r²SCAN.", "Excitons absorb light below this gap: by some tens of meV in a covalent semiconductor, by up to several tenths of an eV in an oxide, and by 1 to 4 eV where molecular ions or separate groups, such as NO₂⁻ or VO₄³⁻, hold them.", "The DFT code gives the quasiparticle levels, and our own scripts extrapolate them in plane waves and k-points and interpolate them onto a denser mesh of k-points."], "values": {"band_gap_eV": 5.5, "gap_type": "direct", "valence_top_at": "Γ", "conduction_bottom_at": "Γ", "least_direct_gap_eV": 5.5, "numerical_error_eV": 0.07, "quasiparticle_weight_at_valence_top": 0.79, "quasiparticle_weight_at_conduction_bottom": 0.81, "gap_between_the_same_states_in_r²SCAN_eV": 3.51, "gap_between_the_same_states_with_bare_exchange_eV": 11.2, "band_gap_with_spin_orbit_eV": 5.49, "least_direct_gap_with_spin_orbit_eV": 5.49}, "structure": {"cell": {"a": 6.825, "b": 10.39, "c": 6.044}, "sites": [["Mg", "4c", 0, 0.0601, 0.25], ["Se", "8d", 0.1329, 0.3456, 0.0304], ["O", "4c", 0, 0.4315, 0.25], ["O", "8d", 0.1576, 0.0679, 0.5477], ["O", "8d", 0.1912, 0.2086, 0.1572]], "relaxed_in": "r²SCAN", "starting_structure": "a calculated one from the Materials Project"}, "ground_state": {"method": "r²SCAN", "program": "dft", "energy_above_hull_meV_per_atom": 0, "band_gap_eV": 3.51, "magnetic_order": "none"}, "notes_on_the_results": {"notes": ["On 16 k-points, with the screening and the empty bands cut off at 100 eV, G₀W₀'s gap is an unconverged 5.22 eV. Extrapolating the mesh, from 8 and 16 points, changes that by −0.01 eV. Extrapolating the basis, by runs with harder PAW files and cutoffs of up to 260 eV on a coarser mesh, and by a remainder that is fitted to higher cutoffs in small cells, changes it by +0.29 eV. The numerical error is about ±0.07 eV, mostly from the basis.", "Spin–orbit coupling changes r²SCAN's gap by under 0.02 eV."]}, "run_times": {"this_property": ["G₀W₀@r²SCAN quasiparticle energies with their ground state, 3 runs (32 atoms): from 24 s (8 k-points, 1,117 bands, 100 eV screening cutoff) to 72 s (2 k-points, 2,207 bands, 165 eV screening cutoff) on 16 vCPUs (Intel Xeon), summing to 2.5 min.", "G₀W₀@r²SCAN quasiparticle energies with their ground state, 2 runs (32 atoms, 2 k-points): 34 s (1,117 bands, 100 eV screening cutoff) and 1.7 min (1,191 bands, 105 eV screening cutoff) on 4 vCPUs.", "G₀W₀@r²SCAN quasiparticle energies with their ground state (32 atoms, 2 k-points, 4,224 bands, 260 eV screening cutoff): 83 s on 60 vCPUs (Intel Xeon).", "r²SCAN single point with band energies (32 atoms, 24 k-points, bands at 2 k-points): 26 s on 4 vCPUs (Intel Xeon).", "r²SCAN+SOC single point with band energies (32 atoms, 24 k-points, with a search for the band edges over many further k-points): 30 s on 16 vCPUs (Intel Xeon).", "Together these used 2.4 vCPU-hours."]}}